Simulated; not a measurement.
{"formula": "Ca5Mg4In4", "space_group": "I4/m", "property": "electric field gradients and quadrupole couplings", "method": {"name": "r²SCAN", "program": "dft", "known_error": "These runs use the DFT code's usual PAW data, as the ground state did."}, "notes": ["The gradients are for atoms at rest. Vzz is the tensor's principal value of largest size. A coupling is the size of eQVzz/h, for the isotope's tabulated quadrupole moment Q (Stone, IAEA, INDC(NDS)-0833, 2021). A site's number counts its element's sites in the structure's order.", "Spin–orbit coupling is left out, which can move the gradients at and beside In. In our tests it moved some heavy elements' by next to nothing, and Bi's in Bi₂Se₃ by over half.", "The gradients are those of the magnetic state, whose order, uneven filling of the orbitals or slight distortion can give a site a gradient or an asymmetry that the structure's symmetry forbids. Where it makes a site's atoms differ, the largest is given. An NQR line leaves out the hyperfine field of that order, which would split it."], "caution": "Some of these results are doubtful; see the notes after them.", "values": {"sites": {"Ca1": {"Vzz_1e21_V_per_m2": 2.64, "asymmetry": 0.0, "isotope": "43Ca", "quadrupole_coupling_size_MHz": 2.6, "highest_NQR_line_MHz": 0.558}, "Ca2": {"Vzz_1e21_V_per_m2": 0.76, "asymmetry": 0.33, "isotope": "43Ca", "quadrupole_coupling_size_MHz": 0.75, "highest_NQR_line_MHz": 0.159}, "Mg": {"Vzz_1e21_V_per_m2": 1.24, "asymmetry": 0.14, "isotope": "25Mg", "quadrupole_coupling_size_MHz": 5.99, "highest_NQR_line_MHz": 1.79}, "In": {"Vzz_1e21_V_per_m2": -4.76, "asymmetry": 0.81, "Vzz_axis": "at right angles to c", "isotope": "115In", "quadrupole_coupling_size_MHz": 88.9, "highest_NQR_line_MHz": 14.0}}}, "structure": {"cell": {"a": 12.668, "c": 4.652}, "sites": [["Ca", "2a", 0, 0, 0], ["Ca", "8h", 0.2956, 0.367, 0], ["Mg", "8h", 0.1048, 0.575, 0], ["In", "8h", 0.0565, 0.2535, 0]], "relaxed_in": "r²SCAN", "starting_structure": "a calculated one from the Alexandria database"}, "ground_state": {"method": "r²SCAN", "program": "dft", "energy_above_hull_meV_per_atom": 34, "magnetic_order": "ferromagnetic"}, "notes_on_the_results": {"notes": ["By Löwdin's projections in the DFT code, In's p orbital along the axis of Vzz holds 1.13 electrons, and the two across it 1.07 each on average. These counts move charge from anions to cations, so they compare only between sites with like neighbours, and to about 0.03 electron. In our tests an imbalance of under 0.2 electron followed the gradient poorly.", "At Ca1, Ca2 and Mg, a coarser mesh of k-points may change the gradient by up to a quarter, or by 0.04 × 10²¹ V/m² where it is small.", "Where the asymmetry is near 1, Vzz's sign and axis say little.", "The remaining notes are on the crystal's structure and ground state.", "DFT often gives a metal weak moments that the real one lacks, so this one's may not be real."]}, "run_times": {"this_property": ["r²SCAN single point with electric field gradients (13 atoms, 648 k-points, spin-polarised): 36 s on 16 vCPUs (Intel Xeon).", "r²SCAN single point with electric field gradients on a coarser k-mesh as a check (13 atoms, 324 k-points, spin-polarised): 3.9 min on 4 vCPUs (Intel Xeon).", "r²SCAN single point, 2 runs (13 atoms, 324 k-points, spin-polarised): 55 to 67 s each on 16 vCPUs (AMD EPYC).", "Together these used 58 vCPU-minutes."]}}